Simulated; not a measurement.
{"formula": "La3AgO6", "space_group": "P2/m", "property": "Bader charges", "method": {"name": "r²SCAN, with Bader's analysis of the density", "program": "our DFT code", "known_error": "In our tests on over 100 crystals, our DFT code's and VASP's mean charges of an element differed by 0.01 e in the median, and by about 0.3 e at most, in perchlorates, where our DFT code's match a calculation with all the electrons."}, "notes": ["Sites are numbered by element in the order of the structure's list, and are given only where an element's atoms differ by 0.05 e or more.", "A Bader charge is not an oxidation state: in a salt it's usually smaller, and in an alloy it also counts how the atoms share the space.", "Our own script averages the atoms' charges, and gives any maximum of the density on a bond between two like atoms of a non-metal or metalloid to those atoms.", "The remaining notes are on the crystal's structure and ground state.", "In our tests on oxides and fluorides of Cu or Ag that is beyond divalent, the gap in r²SCAN was typically 45 to 65% narrower than HSE06's, which may itself be too wide."], "values": {"mean_charges_e": {"Ag": 1.1, "La": 2.13, "O": -1.25}, "charges_of_unlike_sites_e": {"La1": 2.17, "La2": 2.1, "O1": -1.36, "O2": -1.19}, "mean_basin_volumes_Å3": {"Ag": 16.5, "La": 18.3, "O": 13.9}}, "structure": {"cell": {"a": 3.979, "b": 5.754, "c": 6.978, "beta": 104.16}, "sites": [["Ag", "1a", 0, 0, 0], ["La", "1c", 0, 0, 0.5], ["La", "2n", 0.3854, 0.5, 0.2258], ["O", "2l", 0.5, 0.2538, 0.5], ["O", "4o", 0.1375, 0.2487, 0.8332]], "relaxed_in": "r²SCAN", "starting_structure": "a calculated one, made by putting other elements into a structure from the Materials Project or the Crystallography Open Database and relaxing it with the learned potential PET-OMat"}, "ground_state": {"method": "r²SCAN", "program": "our DFT code", "energy_above_hull_meV_per_atom": 0, "magnetic_order": "none"}, "notes_on_the_results": {"notes": ["The remaining notes are on the crystal's structure and ground state.", "The crystal's relaxation began in space group P-1 with 10 atoms in the primitive cell, and ended within 0.03 Å of the higher symmetry of space group P2/m."]}, "run_times": {"this_property": ["Our DFT code, r²SCAN single point with Bader charges (10 atoms, 256 k-points): 12 s on 16 vCPUs (AMD EPYC)."]}}